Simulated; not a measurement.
{"formula": "Fr3Al2H9", "space_group": "P6_3/mmc", "property": "spin–orbit splittings at the band edges", "method": {"name": "r²SCAN with spin–orbit coupling", "program": "dft", "known_error": "In our tests on 11 semiconductors with no atom heavier than tellurium, r²SCAN's split-off energies were typically 5% under the measured ones (in Carrier and Wei, arXiv:cond-mat/0403409), while its gaps are usually too narrow, and its spin splittings have had only one test against measurement (Sakano et al., arXiv:1205.3005)."}, "notes": ["The bands, and so the gap, were made self-consistent with spin–orbit coupling, with no atom moved.", "The crystal has an inversion, which with time reversal keeps every level twofold, so no band's spins are split.", "Coordinates of k are in the reciprocal axes of the conventional cell.", "The remaining notes are on the crystal's structure and ground state.", "Nearly all the compounds of Fr from which the hull is built are copies of like elements' compounds, so a missing competing phase is likelier than usual.", "The gap in r²SCAN is typically 20 to 30% too narrow, by our tests."], "structure": {"cell": {"a": 6.409, "c": 14.974}, "sites": [["Fr", "2b", 0, 0, 0.25], ["Fr", "4f", "1/3", "2/3", 0.0836], ["Al", "4f", "1/3", "2/3", 0.6635], ["H", "6h", 0.5473, 0.0946, 0.25], ["H", "12k", 0.2011, 0.4022, 0.6082]], "relaxed_in": "r²SCAN", "starting_structure": "a guess, made by putting other elements into another crystal's structure, with its cell estimated from like compounds, by learned potentials and a fit to DFT's volumes"}, "values": {"r²SCAN_gap_without_the_coupling_eV": 3.56, "r²SCAN_gap_with_the_coupling_eV": 3.56, "valence_top_at": "M", "conduction_bottom_at": "near k = (0, 0, 0.46)", "valence_spin_splitting_meV": 0, "valence_spin_splitting_coefficient_α_eV_Å": 0, "conduction_spin_splitting_meV": 0, "conduction_spin_splitting_coefficient_α_eV_Å": 0}, "ground_state": {"method": "r²SCAN", "program": "dft", "energy_above_hull_meV_per_atom": 0, "magnetic_order": "none"}, "notes_on_the_results": {"notes": ["Without the coupling, neither edge is a threefold level that lies clear of the other bands, so no split-off energy is given."]}, "run_times": {"this_property": ["r²SCAN+SOC single point with band energies (28 atoms, 32 k-points, with a search for the band edges over many further k-points): 6.7 min on 16 vCPUs (Intel Xeon)."]}}